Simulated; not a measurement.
{"material": "amorphous Hf oxynitride with 43% N", "nominal_atomic_percent": {"Hf": 37.79, "N": 26.75, "O": 35.46}, "how_its_cells_were_made": "The learned potential PET-MAD-S 1.6 cooled 6 melts of about 100 atoms (starting temperature 4400 to 4500 K) at 96 to 99 K/ps, with its pressure corrected to DFT's, to 45% of their starting temperature, and then to 300 K in a few ps. VASP, in r²SCAN+rVV10 without spin, then relaxed each glass's atoms and volume at 0 K. Springs kept the hot anions from pairing. So fast a quench leaves more disorder than a real glass has, and the composition may really crystallise or unmix.", "cells": 6, "density": {"method": "The volume that VASP's r²SCAN+rVV10 gave after the learned potential's quench.", "known_error": "It was 4% from the measured density (root mean square) in 45 oxide glasses and dense films.", "g_per_cm3": 10.0}, "thermal_conductivity": {"method": "Calculated by the harmonic theory of Allen and Feldman, in r²SCAN+rVV10 without spin, by our plane-wave PAW DFT code. That relaxed each cell's atoms again at its volume, to 0.003 eV/Å, and found its force constants by perturbation theory, at 500 eV and Γ. They were interpolated to 4×4×4 wavevectors, with the long-ranged forces of the Born charges. A mode's diffusivity sums its couplings to the others by the heat flux, and we gave that sum's delta function a Gaussian's standard deviation of 1.1 to 1.2 meV, which is four spacings of the lower half of the modes. The modes have Bose–Einstein statistics, and the structure is frozen at every temperature. Anharmonicity, the long free paths of sound waves, any electrons' heat and a film's interfaces are left out.", "known_error": "It usually reads low, and it failed its check on films. For about 55 bulk oxide glasses at room temperature, it gave a median 0.8 of the measured value, and 0.65 to 1.1 for eight in ten. About a quarter of those were measured as diffusivities, which we multiplied by our own heat capacities. For 19 oxide and nitride films the median was 0.8 too, but that range was 0.5 to 1.6, and it predicted the changes between one laboratory's films no better than assuming none. In–Zn and In–Ga–Zn oxides read 0.45 to 0.75, and no oxide of Hf or Zr could be checked. Other temperatures are nearly unchecked, and the cold values can be much lower still, as Si₃N₄'s was at 100 K.", "numerical_tests": "In tests on three to fourteen oxide cells each, other k-points, a higher cutoff or HSE06 moved the value at 300 K by under 2%. Twice the atoms moved Al₂O₃'s by 2%, and SiO₂'s by −1 ± 8%. VASP's force constants, with our own sum, agreed within 3% in two cells.", "cautions": ["Some of these results are doubtful; see the notes after them."], "at_300_k_w_per_m_k": 0.82, "its_standard_error_over_the_cells": 0.01, "by_cell_at_300_k_w_per_m_k": {"1": 0.791, "2": 0.804, "3": 0.833, "4": 0.787, "5": 0.841, "6": 0.865}, "thermal_diffusivity_at_300_k_mm2_per_s": 0.334, "by_temperature_w_per_m_k": {"100 K": 0.414, "150 K": 0.559, "200 K": 0.673, "250 K": 0.758, "300 K": 0.82, "400 K": 0.899, "500 K": 0.943, "600 K": 0.969}, "notes_on_the_results": {"cautions": ["In cell 2, the Bragg reflections are near or over our limit for a glass, so there may be some crystalline order."]}}, "minimum_thermal_conductivity": {"method": "Cahill and Pohl's formula, for comparison, with the speeds of sound from Voigt's averages of VASP's r²SCAN+rVV10 elastic constants. For those a learned potential proposed how the ions follow a strain.", "known_error": "For about 75 oxides and nitrides, the value at 300 K was a median 1.0 times the measured one, and 0.7 to 1.6 for eight in ten. Such cells' Young's moduli average about a fifth under the measured ones, so the speeds are probably a tenth low.", "longitudinal_and_transverse_speeds_km_per_s": [4.7, 2.47], "at_300_k_w_per_m_k": 0.89, "at_high_temperature_w_per_m_k": 0.98}, "thermodynamics": {"method": "Our harmonic sums over the same r²SCAN+rVV10 modes of our DFT code, at constant volume.", "known_error": "They weren't checked against measurements. They leave out anharmonicity, expansion, the glass transition and the configurational entropy.", "heat_capacity_j_per_g_k": {"100 K": 0.109, "150 K": 0.156, "200 K": 0.195, "250 K": 0.224, "300 K": 0.245, "400 K": 0.273, "500 K": 0.289, "600 K": 0.299}, "vibrational_entropy_at_300_k_j_per_k_and_mole_of_atoms": 20.9, "zero_point_energy_mev_per_atom": 67.5}, "vibrations": {"method": "Our sums over the same harmonic r²SCAN+rVV10 modes and Allen–Feldman diffusivities of our DFT code, with the cells pooled. A participation ratio is 1 where all atoms share a mode's energy equally.", "known_error": "They weren't checked against measurements. In four cells of various glasses, VASP's wavenumbers agreed within about 5 cm⁻¹ (root mean square). So small a cell describes the lowest band poorly, and overstates a localised mode's participation ratio.", "columns": ["per cent of the modes", "their mean diffusivity in mm²/s", "per cent of the conductivity at 300 K", "their mean participation ratio at Γ", "per cent of the infrared intensity at Γ, by the Born charges of every cell"], "by_wavenumber_per_cm": {"0 to 50": [2.1, 0.733, 6.2, 0.19, 0.2], "50 to 100": [9.1, 0.444, 15.8, 0.25, 0.8], "100 to 150": [11.9, 0.379, 17.4, 0.27, 1.5], "150 to 200": [9.5, 0.342, 12.1, 0.31, 2.5], "200 to 250": [7.7, 0.223, 6.2, 0.3, 4.7], "250 to 300": [5.0, 0.215, 3.7, 0.27, 11.3], "300 to 350": [5.5, 0.272, 4.9, 0.25, 15.2], "350 to 400": [6.0, 0.321, 5.8, 0.29, 13.9], "400 to 450": [6.5, 0.348, 6.4, 0.29, 13.7], "450 to 500": [6.9, 0.331, 5.9, 0.29, 9.6], "500 to 550": [6.8, 0.301, 4.9, 0.28, 9.8], "550 to 600": [6.0, 0.286, 3.7, 0.27, 5.5], "600 to 650": [4.4, 0.289, 2.5, 0.26, 4.3], "650 to 700": [3.5, 0.302, 1.9, 0.26, 2.4], "700 to 750": [3.5, 0.276, 1.5, 0.22, 1.7], "750 to 800": [3.3, 0.189, 0.9, 0.16, 1.5], "800 to 850": [1.8, 0.08, 0.2, 0.07, 0.9], "850 to 900": [0.6, 0.06, 0.0, 0.03, 0.6], "900 to 950": [0.1, 0.011, 0.0, null, 0.0]}}, "dielectric_response": {"method": "Perturbation theory in r²SCAN+rVV10 by our DFT code, on a shifted 2×2×2 mesh, with the ions' part from the harmonic modes at Γ. One soft mode can dominate that part in a cell, so these are medians over every cell.", "known_error": "These weren't themselves checked against measurements. In 356 oxide cells both constants were a median 2% above those of a method in VASP, whose static constant erred by about 25% against measured oxides. That one was 1.6 to 1.8 times too high for five of nine films with much La or Zr, and only 0.4 to 0.6 of the four highest measured constants, those of Nb₂O₅, SrTa₂O₆, LaLuO₃ and a bismuth borate.", "electronic_dielectric_constant": 5.79, "static_dielectric_constant": 26.1, "mean_born_charges_e": {"Hf": 4.9, "N": -3.33, "O": -2.72}}, "run_times": ["r²SCAN+rVV10 relaxation, perturbation theory with a field and Allen–Feldman sums in our DFT code, 6 runs (98 to 103 atoms): 878 to 1,051 s each on 16 vCPUs (AMD EPYC)."]}